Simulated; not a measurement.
{"fragment": "Al(CH3)3", "formula": "AlC3H9", "face": "W(110)", "about": "Part of a network of reactions for the thermal atomic layer deposition of W on itself. The slab was cut from the crystal at rev-vdW-DF2's lattice (a = 3.172 Å), and is 6.7 Å thick, with its lowest 50% of atoms held. In rev-vdW-DF2's tests of this slab with Cl, CO and an adatom, a finer k-mesh than the energies' moved an energy of adsorption by up to 0.04 eV (2.1%), a wider cell (where the site was the same) by 0.010 eV (0.5%), and more held layers by 0.02 eV (0.8%), where the percentages are of those energies' mean size.", "method": "Plane-wave PAW DFT. rev-vdW-DF2 made the structures and vibrations, from starts that learned potentials proposed, and r²SCAN+rVV10, optB88-vdW and RPBE are single points on those structures. optB88-vdW is close kin to rev-vdW-DF2, so their agreement shows little, and RPBE has no dispersion, so it binds large fragments too weakly. A star marks what is adsorbed. Each fragment is alone in its cell on a clean face, where a film that grows is crowded and rough. Energies are electronic, with no zero-point energy unless they say so. The slab is W64, with its lowest 32 atoms held, in a cell of 1.14 nm² by 25 Å, with a dipole correction. Its k-mesh is 3×3 for structures and 3×3 for energies, which are extrapolated from a Gaussian smearing of 0.2 eV. Each energy had a search for lower electronic states. rev-vdW-DF2's also tested for a magnet, and the other methods have spin only where it found one. Free molecules and solids were relaxed in rev-vdW-DF2 too, in cells and meshes of their own, and each method has one cutoff for them and the slab. Atoms count as bonded within 1.22 times the sum of their covalent radii plus 0.1 Å, and hollows of different stacking aren't told apart. Wavenumbers are with the slab held still, so by the reduced mass the stretch of a bond to one of its atoms is too low, by up to about half where that atom is much the lighter.", "search": "The learned potential PET-MAD relaxed 112 starts, which were made by bringing the free molecule down onto the face, and as that could put its centre on the slab, 48 more that were docked. It then tried 64 changes to the lowest. Another learned potential relaxed 144 more starts. DFT relaxed 5 of the proposed structures.", "known_errors": ["Against 9 binding energies of H, O and small molecules on Ru, Rh and Ir, derived from measurements, the mean absolute error was 0.33 eV (29% of the mean size) in rev-vdW-DF2, 0.49 (43%) in r²SCAN+rVV10, 0.33 (29%) in optB88-vdW and 0.29 (25%) in RPBE. In rev-vdW-DF2, all of them were too strong. RPBE's error is mostly that of NH₃ and two alkanes, which it binds too weakly or not at all. In rev-vdW-DF2, 7 differences between them of over 0.2 eV (0.61 on average) were 25% off, and 100% had the right sign. So rev-vdW-DF2 missed our pass mark (0.2 eV and 25%, with differences under 50% off and 85% right in sign). Trends between faces are barely tested. No measured case had a halogen, a precursor or a large ligand, or was on Mo or a compound.", "In all 26 whole reactions that were checked against tabulated enthalpies (of metal halides, carbonyls and RuO₄), all four methods put the way from the gaseous precursor to the film too far uphill, by a mean 1.6 to 1.9 eV a molecule (47% to 57% of the mean size). Their spread doesn't show this error, and how it's shared among the steps is unknown.", "A random 75 early fragments were searched again, about three times as hard and from another seed. In rev-vdW-DF2 that found a state over 0.1 eV lower (3% of a mean formation energy) in 6 of them, by at most 0.8 eV. The larger ones among them had had about 50 to 65 starts on PET-MAD, where later ones have 112."], "adsorption_energy_eV": {"reaction": "Al(CH3)3(g) → Al(CH3)3*", "rev-vdW-DF2": -1.88, "r²SCAN+rVV10": -2.29, "optB88-vdW": -1.76, "RPBE": -0.6, "range": "1.69 eV, 104% of their mean size (0.53 eV without RPBE)", "signs": "agree"}, "formation_energy_eV": {"reaction": "Al(solid) + 3 CH4(g) → Al(CH3)3* + 1.5 H2(g)", "rev-vdW-DF2": 0.13, "r²SCAN+rVV10": -0.11, "optB88-vdW": 0.07, "RPBE": 1.5, "range": "1.61 eV, 356% of their mean size (0.24 eV without RPBE)", "signs": "differ"}, "desorption": {"about": "Whole, by detailed balance with an ideal gas, assuming that every collision sticks with no barrier, on 15 sites a nm². It may react sooner. The adsorbate's atoms vibrate harmonically on a rigid slab, with imaginary modes and those under 50 cm⁻¹ raised to that, which understates the entropy of what is loosely bound.", "°C": [200, 300, 400], "rev-vdW-DF2_zero_point_change_on_adsorbing_eV": -0.01, "free_energy_of_adsorption_at_10_Pa_eV": {"rev-vdW-DF2": [-0.44, -0.13, 0.17], "r²SCAN+rVV10": [-0.85, -0.54, -0.24], "optB88-vdW": [-0.31, -0.01, 0.29]}, "log10_rate_constant_per_s": {"rev-vdW-DF2": [-0.7, 2.8, 5.2], "r²SCAN+rVV10": [-5.1, -0.9, 2.1], "optB88-vdW": [0.6, 3.9, 6.1], "range": [5.7, 4.8, 4.0]}, "unbound_at_this_structure_or_too_weakly_bound_for_a_rate_in": ["RPBE"]}, "in_rev-vdW-DF2": {"bonded": "Al to 3 W; C to 1 W (×3)", "bonds_to_the_slab_Å": {"Al1–W(s)": [2.7, 2.74, 2.74], "C2–W(s)": [2.66], "C6–W(s)": [2.58], "C10–W(s)": [2.66]}, "own_bonds_Å": {"Al1–C2": 2.01, "Al1–C6": 2.02, "Al1–C10": 2.01}, "bader_charge_e": 0.0, "bader_charges_e": {"Al1": 2.17, "C2": -0.76, "C6": -0.74, "C10": -0.76}, "work_function_eV": {"clean": 5.02, "with_it": 4.31}, "d_band_centre_of_the_bonded_atoms_when_clean_eV": 0.0, "largest_move_of_a_slab_atom_Å": 0.1, "wavenumbers_cm-1": "100 110 120 168 175 182 193 201 243 244 258 271 463 465 481 561 583 619 632 659 660 1195 1199 1208 1295 1311 1316 1371 1371 1380 2592 2654 2658 2928 2932 2933 3004 3006 3007", "poses_and_their_eV_above_it_on_the_structures_mesh": [["Al to 3 W; C to 1 W (×3)", 0.0], ["Al to 3 W; C to 1 W (×2)", 0.02]], "structure_Å": "Al1 0.00 0.00 2.20; C2 1.73 0.88 2.72; H3 1.44 1.67 3.43; H4 2.32 0.11 3.24; H5 2.47 1.40 2.06; C6 -1.61 1.14 2.65; H7 -1.21 1.96 3.27; H8 -2.26 0.48 3.25; H9 -2.34 1.67 1.98; C10 -0.24 -1.92 2.73; H11 -1.09 -1.92 3.43; H12 -0.48 -2.80 2.06; H13 0.68 -2.22 3.24; W(s) -1.38 0.97 0.09; W(s) -0.45 -1.68 0.08; W(s) 1.43 0.98 0.08"}, "doubts": ["Some of these results are doubtful; see the notes after them."], "notes_on_the_results": {"doubts": ["In DFT 3 of its 5 starts didn't stay whole, and the lowest of those became Al(CH3)* + 2 CH3*, so this minimum may be a high and short-lived one, whose energy is no guide to how strongly the face binds it."]}, "run_times": ["a search for a fragment's poses with the learned potential PET-MAD (77 atoms): 457 s on 16 vCPUs (AMD EPYC).", "relaxations with a learned potential, and not DFT (77 atoms): 32 s on one shared H100.", "rev-vdW-DF2 relaxation of a slab, 6 runs (64 to 77 atoms): 78 to 677 s each on 16 vCPUs (AMD EPYC, Intel Xeon).", "rev-vdW-DF2 single point on a slab, with a search for lower electronic states, 4 runs (64 to 77 atoms): 122 to 632 s each on 16 vCPUs (AMD EPYC, Intel Xeon).", "r²SCAN+rVV10 single point on a slab, with a search for lower electronic states, 2 runs (64 to 77 atoms): 151 to 361 s each on 16 vCPUs (AMD EPYC, Intel Xeon).", "optB88-vdW single point on a slab, with a search for lower electronic states, 2 runs (64 to 77 atoms): 45 to 91 s each on 16 vCPUs (AMD EPYC).", "RPBE single point on a slab, with a search for lower electronic states, 2 runs (64 to 77 atoms): 29 to 59 s each on 16 vCPUs (AMD EPYC).", "rev-vdW-DF2 force constants of an adsorbate by finite differences in the DFT code, 3 runs (77 atoms): 1,137 to 2,601 s each on 16 vCPUs (AMD EPYC, Intel Xeon)."]}